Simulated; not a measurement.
{"formula": "BaInIO6", "space_group": "P312", "property": "band gap", "method": {"name": "HSE06, without phonons or spin–orbit coupling, but for the values that name the coupling", "program": "dft", "known_error": "In our tests on crystals other than halides to which it gave 4 to 6 eV, HSE06 missed 14 measured band gaps by 0.4 eV on average, nearly always too narrow, and 28 edges of absorption by as much, either way."}, "notes": ["HSE06's band edges were sought on its k-mesh, at points where the ground state's bands lie at or near their edges, and where its own levels pointed to a narrower gap. So a place that symmetry doesn't fix is usually taken from those bands, and is only rough.", "The change that spin–orbit coupling makes to the gap is from HSE06 made self-consistent with it.", "Coordinates of k are in the reciprocal axes of the conventional cell."], "structure": {"cell": {"a": 5.441, "c": 5.679}, "sites": [["Ba", "1a", 0, 0, 0], ["In", "1d", "1/3", "2/3", 0.5], ["I", "1f", "2/3", "1/3", 0.5], ["O", "6l", 0.397, 0.0377, 0.6928]], "relaxed_in": "r²SCAN", "starting_structure": "a calculated one from the Alexandria database"}, "values": {"band_gap_eV": 4.12, "gap_type": "indirect", "valence_top_at": "near k = (0.66, −0.32, 0.25)", "conduction_bottom_at": "Γ", "least_direct_gap_eV": 4.16, "least_direct_gap_at": "Γ", "band_gap_with_spin_orbit_eV": 4.12, "least_direct_gap_with_spin_orbit_eV": 4.15}, "ground_state": {"method": "r²SCAN", "program": "dft", "energy_above_hull_meV_per_atom": 0, "band_gap_eV": 2.99, "band_gap_with_spin_orbit_eV": 2.99, "magnetic_order": "none"}, "run_times": {"this_property": ["HSE06 single point with band energies, 2 runs (9 atoms): 6 s (3×3×3 k-mesh, bands at 1 k-point) and 15 s (81 k-points, bands at 5 k-points) on 16 vCPUs (AMD EPYC).", "HSE06+SOC single point with band energies (9 atoms, 3×3×3 k-mesh, bands at 1 k-point): 36 s on 16 vCPUs (AMD EPYC).", "Together these used 15 vCPU-minutes."]}}